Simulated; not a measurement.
{"formula": "NaLiCO3", "space_group": "P-6", "property": "phonon spectrum", "method": {"name": "harmonic phonons by finite displacements in r²SCAN", "program": "Our DFT code for the forces and phonopy 4.13 for the interpolation, with our own scripts for the force constants and sums", "known_error": "In our tests of r²SCAN, 11 of 136 crystals with a measured structure had an imaginary mode, and in 7 crystals whose lowest mode was at 20i to 73i cm⁻¹, VASP's lay within 9 cm⁻¹ of it."}, "notes": ["The force constants are from frozen waves at 4 distinct wavevectors, on a superlattice that is at least 6 Å across.", "The LO–TO splitting is from Born charges and ε∞ found by perturbation theory in our DFT code with r²SCAN.", "The optical frequencies at Γ are without the shift of the longitudinal modes.", "The zone's boundary is listed only where a wave doubles the cell.", "The dispersion's lines are in the reciprocal axes of the conventional cell, and run from Γ up to the wave that doubles the primitive cell. A point with * is interpolated, which is least sure for the lowest branches, and can make a real mode imaginary. At ζ = 0 the longitudinal modes have their shift for that direction. On a superlattice under 10 Å across, a low mode with * can be off by half or more, as one was in our test of HfVGe. Only the lowest and the highest modes are listed, and … stands for the rest.", "A negative frequency is an imaginary one.", "The remaining notes are on the crystal's structure and ground state.", "The gap in r²SCAN is typically 20 to 30% too narrow, by our tests."], "caution": "Some of these results are doubtful; see the notes after them.", "structure": {"cell": {"a": 14.302, "c": 3.28}, "sites": [["Na", "3j", 0.077, 0.2175, 0], ["Na", "3j", 0.1077, 0.5358, 0], ["Na", "3j", 0.4526, 0.2127, 0], ["Li", "3k", 0.2093, 0.7685, 0.5], ["Li", "3k", 0.2275, 0.1413, 0.5], ["Li", "3k", 0.5126, 0.414, 0.5], ["C", "1b", 0, 0, 0.5], ["C", "1d", "1/3", "2/3", 0.5], ["C", "1f", "2/3", "1/3", 0.5], ["C", "3j", 0.0151, 0.6804, 0], ["C", "3k", 0.3421, 0.0119, 0.5], ["O", "3j", 0.1165, 0.7107, 0], ["O", "3j", 0.2493, 0.233, 0], ["O", "3j", 0.4213, 0.3659, 0], ["O", "3k", 0.0813, 0.3376, 0.5], ["O", "3k", 0.0938, 0.0081, 0.5], ["O", "3k", 0.2403, 0.5799, 0.5], ["O", "3k", 0.3351, 0.0983, 0.5], ["O", "3k", 0.4355, 0.019, 0.5], ["O", "3k", 0.5722, 0.3232, 0.5]], "relaxed_in": "r²SCAN", "starting_structure": "a calculated one from the Materials Project"}, "values": {"has_imaginary_modes": true, "most_imaginary_frequency_cm-1": -43, "most_imaginary_at": "M", "highest_frequency_cm-1": 1592, "optical_frequencies_at_gamma_cm-1": [-42, -42, -26, 27, 27, 27, 52, 52, 68, 68, 74, 80, 94, 99, 107, 107, 108, 108, 109, 117, 124, 124, 132, 132, 136, 136, 140, 140, 143, 147, 147, 147, 150, 150, 156, 156, 160, 163, 163, 163, 168, 168, 169, 169, 171, 182, 184, 184, 186, 200, 200, 200, 206, 206, 213, 217, 217, 220, 226, 226, 233, 233, 241, 242, 245, 245, 246, 246, 254, 254, 254, 255, 255, 262, 280, 292, 292, 295, 326, 326, 326, 342, 342, 342, 355, 355, 355, 422, 422, 431, 434, 444, 444, 457, 457, 471, 471, 482, 511, 511, 524, 527, 545, 545, 567, 696, 696, 697, 699, 699, 700, 712, 712, 718, 722, 722, 724, 724, 732, 732, 732, 736, 736, 848, 848, 848, 848, 852, 854, 873, 873, 873, 1082, 1082, 1082, 1092, 1100, 1108, 1108, 1108, 1120, 1441, 1441, 1456, 1459, 1459, 1462, 1474, 1474, 1513, 1513, 1540, 1540, 1556, 1564, 1564, 1567, 1587, 1587], "highest_longitudinal_frequency_at_gamma_cm-1": 1592, "frequencies_at_zone_boundary_cm-1": {"M": [-43, -41, -20, -19, 19, 31, 38, 45, 50, 52, 55, 77, 82, 84, 92, 92, 97, 100, 105, 106, 109, 109, 114, 118, 119, 122, 125, 134, 136, 138, 139, 142, 145, 147, 148, 148, 148, 150, 150, 162, 162, 163, 164, 164, 168, 168, 168, 171, 173, 179, 187, 188, 193, 198, 201, 214, 218, 220, 222, 223, 226, 226, 229, 238, 239, 241, 242, 244, 245, 245, 248, 254, 254, 254, 255, 261, 272, 278, 287, 289, 294, 326, 326, 326, 342, 342, 342, 355, 355, 355, 423, 428, 429, 435, 441, 448, 460, 464, 467, 486, 500, 511, 522, 525, 526, 550, 562, 568, 696, 697, 697, 699, 699, 701, 712, 714, 716, 723, 723, 725, 727, 728, 730, 732, 736, 738, 848, 848, 848, 848, 852, 854, 873, 873, 873, 1082, 1082, 1082, 1092, 1100, 1108, 1108, 1108, 1120, 1445, 1447, 1456, 1462, 1475, 1478, 1483, 1489, 1500, 1545, 1547, 1554, 1559, 1561, 1568, 1575, 1587, 1592], "A": [68, 68, 77, 108, 108, 109, 114, 114, 114, 117, 125, 125, 125, 134, 135, 135, 140, 140, 142, 145, 145, 147, 154, 154, 159, 161, 161, 165, 170, 170, 177, 179, 179, 181, 184, 186, 186, 190, 191, 191, 194, 194, 208, 211, 211, 225, 232, 233, 233, 237, 237, 238, 241, 245, 245, 249, 249, 249, 249, 258, 258, 258, 258, 263, 265, 265, 267, 270, 270, 272, 272, 279, 281, 281, 282, 282, 284, 288, 292, 292, 303, 390, 392, 392, 399, 400, 400, 409, 409, 410, 415, 416, 416, 429, 429, 431, 447, 450, 450, 452, 452, 461, 461, 481, 486, 525, 525, 536, 691, 691, 691, 693, 693, 693, 707, 707, 709, 717, 717, 719, 719, 723, 723, 724, 729, 729, 874, 874, 874, 876, 880, 882, 901, 901, 901, 1080, 1080, 1080, 1089, 1097, 1105, 1105, 1105, 1117, 1422, 1422, 1422, 1422, 1423, 1426, 1426, 1427, 1434, 1435, 1435, 1448, 1448, 1452, 1455, 1455, 1464, 1464], "L": [69, 71, 72, 106, 108, 110, 114, 114, 115, 118, 122, 124, 129, 132, 134, 135, 136, 143, 144, 145, 145, 148, 151, 154, 164, 166, 167, 169, 170, 173, 174, 175, 176, 180, 180, 184, 185, 188, 189, 189, 194, 196, 209, 210, 212, 230, 232, 232, 233, 234, 238, 239, 241, 244, 245, 248, 248, 249, 252, 255, 257, 258, 261, 262, 264, 265, 266, 268, 270, 270, 273, 278, 279, 281, 281, 281, 287, 288, 293, 296, 303, 390, 391, 392, 400, 400, 400, 408, 409, 411, 415, 416, 417, 429, 430, 431, 448, 448, 450, 452, 452, 461, 461, 481, 486, 524, 525, 536, 691, 691, 691, 693, 693, 693, 708, 708, 708, 717, 717, 719, 720, 721, 723, 725, 729, 729, 874, 874, 874, 876, 880, 882, 901, 901, 901, 1080, 1080, 1080, 1089, 1097, 1105, 1105, 1105, 1117, 1422, 1422, 1423, 1423, 1425, 1426, 1426, 1427, 1427, 1435, 1438, 1448, 1450, 1452, 1454, 1456, 1464, 1464]}, "dispersion_cm-1": {"(ζ, 0, 0)": {"ζ = 0": [-42, -42, -26, 0, 0, 0, 27, 27, 27, 52, 52, 68, 68, 74, 80, 94, 99, 107, 107, 108, 109, "…", 1564, 1567, 1575, 1587, 1592], "ζ = 1/4*": [-43, -42, -23, -14, 21, 28, 29, 33, 48, 49, 51, 68, 72, 80, 82, "…", 1563, 1568, 1575, 1587, 1592], "ζ = 1/2": [-43, -41, -20, -19, 19, 31, 38, 45, 50, 52, 55, 77, 82, 84, 92, "…", 1561, 1568, 1575, 1587, 1591]}, "(ζ, ζ, 0)": {"ζ = 0": [-42, -42, -26, 0, 0, 0, 27, 27, 27, 52, 52, 68, 68, 74, 80, 94, 99, 107, 107, 108, 109, "…", 1564, 1567, 1575, 1587, 1592], "ζ = 1/3*": [-43, -41, -20, -19, 22, 29, 40, 44, 50, 61, 62, 64, 79, 85, 91, "…", 1560, 1569, 1573, 1589, 1590], "ζ = 1/2": [-43, -41, -20, -19, 19, 31, 38, 45, 50, 52, 55, 77, 82, 84, 92, "…", 1561, 1568, 1575, 1587, 1591]}, "(0, 0, ζ)": {"ζ = 0": [-42, -42, -26, 0, 0, 0, 27, 27, 27, 52, 52, 68, 68, 74, 80, 94, 99, 107, 107, 108, 108, 109, 117, "…", 1540, 1540, 1556, 1564, 1564, 1567, 1587, 1587], "ζ = 1/4*": [55, 55, 64, 64, 71, 83, 92, 99, 101, 101, 112, 115, 117, 117, 123, 123, 131, 131, 133, 133, 133, 135, 142, "…", 1489, 1494, 1494, 1500, 1500, 1502, 1516, 1516], "ζ = 1/2": [68, 68, 77, 108, 108, 109, 114, 114, 114, 117, 125, 125, 125, 134, 135, 135, 140, 140, 142, 145, 145, 147, "…", 1435, 1435, 1448, 1448, 1452, 1455, 1455, 1464, 1464]}}, "density_of_states": {"bin_width_cm-1": 100, "percent_of_modes": [6, 23, 21, 4, 9, 3, 4, 7, 5, 0, 3, 3, 0, 0, 8, 3], "percent_imaginary": 0.3}, "mean_frequency_cm-1": null, "zero_point_energy_meV_per_atom": null, "vibrational_entropy_J_per_K_mol_atoms": null, "isochoric_heat_capacity_J_per_K_mol_atoms": null}, "ground_state": {"method": "r²SCAN", "program": "our DFT code", "energy_above_hull_meV_per_atom": 0, "magnetic_order": "none"}, "notes_on_the_results": {"notes": ["There are imaginary modes at 2 of the 4 wavevectors that were calculated. The lowest calculated mode is 43i cm⁻¹ at M. It has 65% of its kinetic energy on O and 26% on Na, and moves the atoms mostly along c. O moves furthest. So the crystal would distort at 0 K, unless zero-point motion prevents it. Heat can make such a structure stable, which harmonic phonons can't show.", "The sums over the modes don't count as values, since they need every mode to be real. With every imaginary mode, which is 0.3% of all, taken as a real one of the same size, the sums over the zone give a mean frequency of 517 cm⁻¹, a zero-point energy of 96.1 meV per atom, and at 298 K an entropy of 18.0 and a heat capacity of 16.3 J/(K·mol of atoms). The lowest gap in the spectrum runs from 303 to 326 cm⁻¹."]}, "run_times": {"this_property": ["Our DFT code, r²SCAN single point, 300 runs: from 9 s (54 atoms, 32 k-points) to 86 s (108 atoms, 16 k-points) on 16 vCPUs, summing to 3.4 h.", "Our DFT code, r²SCAN DFPT permittivity and Born charges with their ground state (54 atoms, 28 k-points, further k-points of its own for the field's response): 20 s on 16 vCPUs (AMD EPYC).", "phonopy, phonon spectrum and thermal properties from given force constants (54 atoms): 21 s on 4 vCPUs (AMD EPYC).", "phonopy, phonon density of states from given force constants (54 atoms): 7 s on 4 vCPUs (AMD EPYC).", "phonopy, phonon dispersion from given force constants (54 atoms): 3 s on 4 vCPUs (AMD EPYC).", "Together these used 54 vCPU-hours."]}}